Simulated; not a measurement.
{"formula": "NiSnAs", "space_group": "Pmn2_1", "property": "Mössbauer parameters", "of": {"nucleus": "119Sn"}, "method": {"name": "r²SCAN", "program": "dft", "known_error": "In our tests its isomer shifts missed 27 measured ones by 0.12 mm/s on average, and its splittings were typically a quarter off, and too large for tin(II)."}, "notes": ["The parameters are for atoms at rest. Velocities are for the γ ray of 23.87 keV. The splitting has the sign of eQVzz, for the excited level's tabulated quadrupole moment Q of −132 mb (Stone, IAEA, INDC(NDS)-0833, 2021).", "The isomer shift is against CaSnO₃ or SnO₂, from the density at the nucleus by a straight line that is fitted to the measured shifts of 27 sites. How well it ranks similar crystals hasn't been tested.", "Spin–orbit coupling is left out, which can move the gradients at and beside Sn. In our tests it moved some heavy elements' by next to nothing, and Bi's in Bi₂Se₃ by over half."], "structure": {"cell": {"a": 3.432, "b": 5.108, "c": 6.255}, "sites": [["Ni", "2a", 0, 0.2108, 0], ["Sn", "2a", 0, 0.4461, 0.3629], ["As", "2a", 0, 0.046, 0.6472]], "relaxed_in": "r²SCAN", "starting_structure": "a calculated one, made by putting other elements into a structure from the Materials Project or the Crystallography Open Database and relaxing it with the learned potential PET-OMat"}, "values": {"sites": {"Sn": {"isomer_shift_mm_per_s": 2.24, "quadrupole_splitting_mm_per_s": 0.97, "Vzz_1e21_V_per_m2": -11.6, "asymmetry": 0.05, "Vzz_axis": "towards a neighbouring Ni"}}}, "ground_state": {"method": "r²SCAN", "program": "dft", "energy_above_hull_meV_per_atom": 30, "magnetic_order": "none"}, "notes_on_the_results": {"notes": ["By Löwdin's projections, Sn's valence shell holds 1.57 s and 2.47 p electrons, of which the p orbital along the axis of Vzz holds 0.92 electrons, and the two across it 0.78 each on average. These counts move charge from anions to cations, so they compare only between sites with like neighbours, and to about 0.03 electron. In our tests an imbalance of under 0.2 electron followed the gradient poorly. In a few test crystals an s electron was worth about +3.6 mm/s of shift, and a p electron −0.4.", "The remaining notes are on the crystal's structure and ground state.", "The crystal lies 30 meV per atom above another structure of this formula, one from Alexandria in space group P2_1/c."]}, "run_times": {"this_property": ["r²SCAN single point with electric field gradients (6 atoms, 3,600 k-points): 25 s on 16 vCPUs (AMD EPYC).", "r²SCAN single point with electric field gradients (6 atoms, 1,638 k-points): 53 s on 4 vCPUs (AMD EPYC).", "r²SCAN single point (6 atoms, 792 k-points): 76 s on 4 vCPUs (Intel Xeon).", "Together these used 15 vCPU-minutes."]}}